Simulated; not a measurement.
{"formula": "Pt2VGa", "space_group": "P4/mmm", "property": "electric field gradients and quadrupole couplings", "method": {"name": "r²SCAN", "program": "dft", "known_error": "These runs use the DFT code's usual PAW data, as the ground state did."}, "notes": ["The gradients are for atoms at rest. Vzz is the tensor's principal value of largest size. A coupling is the size of eQVzz/h, for the isotope's tabulated quadrupole moment Q (Stone, IAEA, INDC(NDS)-0833, 2021).", "Spin–orbit coupling is left out, which can move the gradients at and beside Pt. In our tests it moved some heavy elements' by next to nothing, and Bi's in Bi₂Se₃ by over half.", "We haven't compared a gradient at Pt with measurement, so the known error doesn't cover it.", "The gradients are those of the magnetic state, whose order, uneven filling of the orbitals or slight distortion can give a site a gradient or an asymmetry that the structure's symmetry forbids. Where it makes a site's atoms differ, the largest is given. An NQR line leaves out the hyperfine field of that order, which would split it.", "The remaining notes are on the crystal's structure and ground state.", "r²SCAN can give a metal moments that are too large, or that the real one lacks, and can choose the wrong order."], "caution": "Some of these results are doubtful; see the notes after them.", "structure": {"cell": {"a": 2.801, "c": 7.451}, "sites": [["Pt", "2g", 0, 0, 0.2585], ["V", "1c", 0.5, 0.5, 0], ["Ga", "1d", 0.5, 0.5, 0.5]], "relaxed_in": "r²SCAN", "starting_structure": "a calculated one from the Alexandria database"}, "values": {"sites": {"Pt": {"Vzz_1e21_V_per_m2": 6.61, "asymmetry": 0.0, "Vzz_axis": "along c"}, "V": {"Vzz_1e21_V_per_m2": -0.83, "asymmetry": 0.0, "isotope": "51V", "quadrupole_coupling_size_MHz": 1.04, "highest_NQR_line_MHz": 0.224}, "Ga": {"Vzz_1e21_V_per_m2": -3.03, "asymmetry": 0.0, "isotope": "69Ga", "quadrupole_coupling_size_MHz": 12.5, "highest_NQR_line_MHz": 6.26}}}, "ground_state": {"method": "r²SCAN", "program": "dft", "energy_above_hull_meV_per_atom": 70, "magnetic_order": "antiferromagnetic"}, "notes_on_the_results": {"notes": ["By Löwdin's projections in the DFT code, Pt's d orbitals hold 8.98 electrons, and dxy + dx²−y² − (dxz + dyz)/2 − dz² is −0.06, with z along the axis of Vzz. These counts move charge from anions to cations, so they compare only between sites with like neighbours, and to about 0.03 electron. A positive imbalance makes Vzz more positive, but uneven p orbitals, which aren't counted, often outweigh it.", "The gradient at Pt is what is left of large parts that cancel.", "At V and Ga, a coarser mesh of k-points may change the gradient by up to a quarter, or by 0.04 × 10²¹ V/m² where it is small."]}, "run_times": {"this_property": ["r²SCAN single point with electric field gradients (8 atoms, 3,388 k-points, spin-polarised): 67 s on 16 vCPUs (Intel Xeon).", "r²SCAN single point with electric field gradients on a coarser k-mesh as a check (8 atoms, 1,536 k-points, spin-polarised): 2.8 min on 4 vCPUs (Intel Xeon).", "r²SCAN single point (8 atoms, 2,304 k-points, spin-polarised): 51 s on 16 vCPUs (Intel Xeon).", "Together these used 43 vCPU-minutes."]}}